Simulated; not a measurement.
{"formula": "Cs2NaScF6", "space_group": "Fm-3m", "property": "point defect", "of": {"defect": "Sc vacancy"}, "method": {"name": "r²SCAN supercell at one k-point, searched from several starting structures in PBEsol, corrected for its size, and set against HSE06's band edges", "program": "VASP 6.6.1, with our DFT code for the band edges and the permittivity, and pydefect 0.10.1 for the correction"}, "notes": ["The remaining notes are on the crystal's structure and ground state.", "The gap of a halide in r²SCAN is typically 25 to 35% too narrow, by our tests."], "caution": "Some of these results are doubtful; see the notes after them.", "structure": {"cell": {"a": 8.823}, "sites": [["Cs", "8c", 0.25, 0.25, 0.25], ["Na", "4a", 0, 0, 0], ["Sc", "4b", 0.5, 0.5, 0.5], ["F", "24e", 0.2697, 0, 0]], "relaxed_in": "r²SCAN", "starting_structure": "a calculated one from the Materials Project"}, "values": {"stable_charges": null, "transition_levels": null, "formation_energy_with_fermi_level_at_valence_band_top_eV": null, "formation_energy_with_fermi_level_in_mid_gap_eV": null}, "ground_state": {"method": "r²SCAN", "program": "our DFT code", "energy_above_hull_meV_per_atom": 0, "magnetic_order": "none"}, "notes_on_the_results": {"notes": ["Charges from +3 to −3 were calculated, in a supercell of 60 atoms whose images lie 10.8 Å apart. There, at one mean-value k-point, away from Γ, VASP relaxed 34 defect structures with PBEsol, and then, with r²SCAN, the best at each charge that the defect held. A relaxation stops, often at its first step in the second functional, once it is predicted to gain under 4 meV more in the first or 8 meV in the second, and that gain is counted. One that runs out of steps may have up to 50 meV left. The size correction (after Kumagai and Oba) uses a static permittivity of 7.0.", "The band edges are HSE06's, by our DFT code, 9.4 eV apart. Aligned by the mean electrostatic potential, HSE06's valence-band top lies 1.02 eV below r²SCAN's, and its conduction-band bottom 0.71 eV above r²SCAN's, whose gap is 7.72 eV with the supercell's settings. Unless it is said below, a deep level stays put while those edges move, so its depth changes by that edge's shift.", "The defect's levels aren't settled, since at a charge of +2, +1, 0 and −1 a run didn't finish or didn't settle.", "The study goes on without counting those runs of the defect, so none of the numbers below is settled. That leaves no calculated state at a charge of +2, +1, 0 and −1, though one there may be stable. It may lie far lower, so any formation energy below may be far too high, and any charge beyond those that were calculated is a guess. As the Fermi level rises through the gap, the defect's charge goes from 0 to −1, then −2, then −3. (0/−1) isn't settled: at a charge of 0, a state that holds its hole may be missing. (−1/−2) isn't settled: at a charge of −1, a state that holds its hole may be missing. (−2/−3) lies 4.65 eV above the valence-band top and 4.79 eV below the conduction-band bottom: its hole traps itself on a pair of F that were 3.49 Å apart. That comes from the closed shell's own orbital, counted from the band edge, which avoids the self-interaction that spreads such a carrier. This level moves with that edge, so HSE06's shift is no part of its depth. It isn't known whether the defect can turn positive.", "At a charge of −3, its 6 nearest F (at first 2.03 Å away) move about 0.45 Å outwards. At a charge of −2 the defect has the trapped hole. It is shared by two F, which close from 3.49 to 2.12 Å and hold 50% and 48% of its orbital.", "Formation energy, not settled: −1.19 eV with the Fermi level in mid-gap (7.82 eV or less at the valence-band top and −15.36 eV at the conduction-band bottom), under the conditions of growth that favour the defect most, with a chemical potential, counted from the element at 0 K, of −15.26 eV for Sc, in equilibrium with F₂ gas at 1000 K and 1 bar, solid NaF from the Materials Project and solid CsF from the Materials Project. Under the conditions that favour it least, it costs 15.26 eV more. Where the energy is below zero, the defect would form until it had moved the Fermi level.", "At a charge of −2 the defect can capture an electron from the conduction-band bottom, which frees 4.79 eV. Its luminescence isn't settled, since its levels aren't, so these numbers are only for information. The atoms then move, by 8.5 amu^½ Å in mass-weighted distance, and give 2.71 eV to phonons, so the emission peaks at 2.08 eV. Of that relaxation, 0.49 eV is the correction for the cell's size, mostly for the ions' polarisation beyond it. The motion and its forces are only those within the cell. By the forces that set off that motion, the phonons' mean energy is 39 meV, and so the Huang–Rhys factor is 70. That makes the band 0.76 eV wide at half its height in the cold, and 0.96 eV at 300 K. The two states' parabolas cross 0.40 eV up, which is the classical barrier to capture without light. Any error in HSE06's gap passes into these energies.", "At a charge of +2, +1, 0 and −1 at least one starting structure didn't settle, or rearranged the whole cell, and is left out. At a charge of −1 or above, the vacancy's holes can bond the anions around it in many ways. So further starting structures brought those anions together, or moved one towards the empty site. The most promising new structures, if any, were also relaxed in r²SCAN, and count where it finds them clearly lower. A still lower one isn't ruled out.", "These further numbers aren't settled. A state at a charge of +3 isn't counted, since this method can't put a further, loosely held hole on the same footing as the trapped first one. If it is counted, then by r²SCAN's own states, at +3, −2 and −3, without the trapped one, (+3/−2) lies 0.46 eV above the valence-band top. A carrier in a wide orbital is counted from its band edge there, and moves with it from r²SCAN to HSE06. The energy of so spread a hole depends on the cell. At its one k-point, the perfect crystal's highest filled level lies 0.00 eV below the valence-band top."], "on_the_method": {"known_error": "This sort of defect wasn't checked systematically, but donors' levels deeper than 0.1 eV were 0.4 eV from measured ones on average, and anion vacancies' 0.6 eV; formation energies were 0.5 eV off for Schottky and Frenkel pairs, nearly all in halides, and a like calculation of neutral oxygen vacancies was 0.8 eV off."}}, "run_times": {"this_property": ["Our DFT code, r²SCAN single point (10 atoms, 4×4×4 k-mesh): 4 s on 4 vCPUs (AMD EPYC).", "Our DFT code, HSE06 single point with band energies (10 atoms, 3×3×3 k-mesh, bands at 3 k-points): 15 s on 16 vCPUs (AMD EPYC).", "Our DFT code, r²SCAN single point with band energies (10 atoms, 5×5×5 k-mesh, bands at 4 k-points): 4 s on 4 vCPUs (AMD EPYC).", "Our DFT code, r²SCAN DFPT Γ-point phonons, permittivity and Born charges with their ground state (10 atoms, 4×4×4 k-mesh, further k-points of its own for the field's response): 33 s on 4 vCPUs (AMD EPYC).", "pydefect, finite-size charge corrections, 37 runs: 2 to 3 s each on 4 vCPUs, summing to 83 s.", "Its runs, timed or not, include those on the perfect crystal, and any on an element, but not those behind its hull of competing phases."]}}